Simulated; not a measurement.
{"film": "Rh", "face": "Rh(111)", "precursor": "Rh(acac)(cod)", "co_reactants": ["O3"], "abbreviations": {"Hacac": "acetylacetone (enol), C5H8O2", "acac": "acetylacetonate, C5H7O2", "cod": "1,5-cyclooctadiene, C8H12"}, "about": "A calculated cycle of thermal atomic layer deposition (ALD), in growth on one face of the film itself, so it says nothing of nucleation on another material. Its values are calculated, and use a measurement only where they say so. The precursor and the process may never have been tried, and volatility wasn't calculated. * marks an adsorbed species, (g) a gas and (s) a solid. Formulas show which atoms are joined, and no multiple bonds.", "caveat": "In rev-vdW-DF2's tests of this slab with Cl, CO and an adatom, a finer k-mesh than the energies' moved an energy of adsorption by up to 0.01 eV (0.6%), a wider cell (where the site was the same) by 0.04 eV (2.1%), and more held layers by 0.06 eV (3.0%), where the percentages are of those energies' mean size. The clean slab has no moment in rev-vdW-DF2, but r²SCAN+rVV10 has a magnetic state that is 3 meV an atom lower, which isn't used.", "series": ["Thermal ALD on Rh(111) with O3, in which the metal's precursor changes", "Thermal ALD on Rh(111) from Rh(acac)(cod), in which the co-reactant changes", "Thermal ALD from Rh(acac)(cod) and O3, in which the film or its face changes"], "conditions": "Rh(acac)(cod) at 10 Pa for 2 s, then O3 at 100 Pa for 10 s, each followed by 5 s in vacuum.", "method": {"slab": "The slab was cut from the crystal at rev-vdW-DF2's lattice (a = 3.811 Å), and is 6.6 Å thick, with its lowest 50% of atoms held.", "dft": "Plane-wave PAW DFT in our DFT code. Each adsorbed fragment and each step was calculated alone on a slab about 11 to 14 Å wide. Learned potentials proposed poses and paths, and rev-vdW-DF2 gave the structures and the adsorbates' harmonic vibrations. r²SCAN+rVV10, optB88-vdW and RPBE are single points on those. optB88-vdW is close kin to rev-vdW-DF2, so their agreement shows little. RPBE has no dispersion, and can leave a molecule unbound on those structures, which acts as a false barrier to its landing, so its kinetics means little for bulky precursors.", "network": "The steps were listed by rule: the loss of each ligand, the scissions of small fragments, chosen transfers of H and of ligands, and the ways to volatile products. A step outside that list may be faster. A metal complex or silane that any of our cycles doses is taken only in the pose in which it lands, even where a step makes it on the face. Some have a form that is lower by 0.2 to about 2 eV, so such a step can be far too slow. A larger ligand breaks down only by the one or two routes that a rough search with the learned potential PET-MAD found easiest, and takes H in one order. That choice matters: for one Ru precursor, adding other cycles' carbon fragments cut the growth 7 to 600 times, and the precursor's own deposition thousands of times.", "rates": "Harmonic transition-state theory, on the adsorbates' own modes less a saddle's lowest, with those under 50 cm⁻¹ raised to that, and ideal gases with their full entropy. There's no tunnelling, and equivalent paths count once. Diffusion and a molecule's landing in its adsorbed state are assumed to have no barrier. An atom joins or leaves a solid, with no barrier, as a bare adatom. On a flat face a lone one usually lies well above the solid, so the last ligand may leave more easily at a real step or island. A metal atom can also do so with one of the face's O, as at a kink, and in a further run with one halogen. Either can give etching, which may or may not be real. Where DFT's layers of a compound film's own elements, or of Al or Zn, gather into islands, atoms also pass straight between those and the solids, which can speed etching as well as growth, though a step's values are a lone adatom's. Other atoms first have to leave theirs.", "simulation": "Our own mean-field rate equations, with 15 sites a nm² and nothing fitted to measurements, ran from the clean face for up to 100 cycles. Residues can go on building up for thousands, so even a growth that isn't marked as still changing may later fall, or stop. By-products never return, one with a metal, Si or B but no C or H leaves no faster than its vapour pressure in that functional allows (where it isn't also a reactant, and the calculated solids and 100 Pa of O2 can make it up; RPBE's is often many powers of ten above the others', and can give false etching), and the face keeps its structure. In a cycle, residues stay on top and block the face, and a solid that their chemical potentials favour is only noted. The precursor was also run by itself, on the steps that all its cycles on this face share, and once more with its metal's carbides, nitrides, oxides and phosphides free to grow and one atomic layer of the film within reach. Any carbon of its own can also become graphite, with no barrier, in a third such run, and in no other. In those three its own O, and its N except on a nitride, are crowded as its other fragments are. No other solid has a surface of its own, so the model can miss the growth of an oxide that ends a real window. The cycles ended sooner only where they repeated exactly, or were very slow to integrate. Any others are marked as still changing if their deposit varied by over 5% plus 0.005 atoms a nm² in the last 30, unless they swing. A swing's mean can depend on the time steps. Bare foreign adatoms that are under 1e-20 a site name no solid, unless the face also holds islands of them, or bare carbon chains.", "crowding": "A fragment's binding weakens as in DFT's layers of it, or of one with the same two or more atoms other than H, and steeply beyond the densest, which a small cell can make too sharp for a large ligand. Any other, and NH3, is raised by the layer's spreading pressure times its van der Waals footprint, and if it's volatile by at most its binding. Any attraction in DFT's layers is left out, unless single atoms gather into islands. A gas with a calculated vapour pressure counts as volatile above 1e-4 Pa, a sharp switch that can itself start or stop the growth. Only this cycle's own layers lend their curves, so another cycle on this face may crowd the same fragment differently. A molecule that may lie on top of the layer takes almost no room, so one that evaporates slowly can pile up past a layer. A metal complex's saddle is raised as its reactants are, and any other by the mean of its two sides. There are no hydrogen bonds between unlike species, so NH3 and H2O are hindered too much. In 5678 of our rev-vdW-DF2 calculations of a fragment or a saddle in a layer of another, made after this rule was chosen, the mean rise was 0.52 eV, and 0.80 eV by this rule, whose mean error was 0.50 eV (77% of the rises' mean size). 40% of those layers were of O, CO, Cl or F, and 75% on pure metals. A full layer can jam, since a step's products need their whole size in it, which can give a false lack of growth. Growth can be very sensitive to those sizes: making one residue 7% smaller cut one cycle's a hundredfold, and giving fragments that differ only in H their own sizes, in place of one, moved some onsets by over 200 K, in several functionals alike. The model also assumes that H crowds only H, that bare metal atoms crowd only each other, that a co-reactant's own O, N, halogen, Si, B, Al or Zn species crowd only each other (but for O beside a halide or oxide precursor), and that all the rest crowd each other. In DFT's layers those groups do crowd each other. The assumption stands in for a real layer's defects and for reactions on top of it, so the groups' amounts can add up to more than a real face holds. One further run has a single group. Where a layer was calculated in two cells, and its lone fragment binds more strongly in the wider one than in the narrower, that gain counts as part of the crowding here, also for the fragments that take its curve, and so isn't in the printed steps."}, "checks_against_measurements": ["This model missed our pass mark against published processes (70% of each outcome right, and temperatures within 50 K, better than guessing their median and 75% in order). So did an earlier version, whose cases guided its changes. It ran at its own doses, on flat faces, and is fitted to no case, but wasn't built blind to any. Growth counted, self-limited or not, at any temperature that the paper tried, unless one foreign solid stayed favoured. The figures are rev-vdW-DF2's. Its new cases are too few for a pass. Of 6 processes that grew the metal, it grew it in 3, but all of those are just old cases with one more dose. In 6 that grew an oxide or a nitride, it grew no metal, but nothing else either. For 7 precursors, its temperatures of decomposition were a mean 219 K from the published ones (42% of the absolute temperature; +162 K with its sign), or 120 K (23%; +40 K) if their carbon can become graphite, against 85 K for guessing their median. Many of the published ones are only upper bounds, and one is disputed. On the old cases, which are no test of the changes, it grew the metal in 19 of the 24 that did (RPBE in 4, and rev-vdW-DF2 in 2 if every adsorbate crowds every other), and wrongly in 3 of the 11 that didn't. It was off by 78 K (16%; +58 K) in 18 lowest reported temperatures of growth, against 47 K for guessing, and by 267 K (50%; +255 K) in 8 of decomposition, or 126 K (24%; +37 K) with graphite, against 86 K. Temperatures outside 50 to 650 °C count as those ends, and without graphite 9 of the 15 precursors didn't decompose below 650 °C. Most of the processes that grew the metal burn the ligands of Ru, Rh or Ir, and none confirms the model's growth from a chloride, or of a silicide or an aluminide.", "Against the tabulated enthalpies of 26 whole reactions of 12 precursors (halides, carbonyls and RuO₄), for each molecule of precursor, the mean absolute error was 1.57 eV (47% of the mean size) in rev-vdW-DF2, 1.59 (47%) in r²SCAN+rVV10, 1.94 (57%) in optB88-vdW and 1.76 (52%) in RPBE. Every one was too far uphill in every method, so the methods' spread doesn't show this error. VASP repeated three of them in all but RPBE, and was a further 0.05 to 0.36 eV uphill (2% to 13% of the error). In rev-vdW-DF2, 93 differences between them of over 0.3 eV (5.1 on average) were 15% off, and 95% had the right sign. So rev-vdW-DF2 missed our pass mark (0.5 eV and 15%). For 3 that burn two precursors' ligands, the mean absolute error was 5.53 eV (8.9% of the mean size) in rev-vdW-DF2, 4.46 (7.1%) in r²SCAN+rVV10, 5.67 (9.1%) in optB88-vdW and 4.88 (7.8%) in RPBE. So rev-vdW-DF2 missed our pass mark (the same).", "Against 15 barriers of small molecules on Ru, Rh, Ir and NiAl, derived from measurements (three are those of functionals that match molecular beams, one of them RPBE), the mean absolute error was 0.41 eV (46% of the mean size) in rev-vdW-DF2, 0.50 (55%) in r²SCAN+rVV10, 0.35 (39%) in optB88-vdW and 0.16 (18%) in RPBE. On average rev-vdW-DF2 put the 7 from the gas 0.56 eV (77%) too low, the 5 splittings on the surface 0.29 eV (31%) too low and the 3 recombinations 0.28 eV (22%) too high. In rev-vdW-DF2, 29 differences between them of over 0.2 eV (0.87 on average) were 58% off, and 86% had the right sign. So rev-vdW-DF2 missed our pass mark (0.2 eV and 25%, with differences under 50% off and 85% right in sign). RPBE met it. Trends between faces are barely tested. No measured case had a halogen, a precursor or a large ligand, or was on Mo or a silicide.", "Against 9 binding energies of H, O and small molecules on Ru, Rh and Ir, derived from measurements, the mean absolute error was 0.33 eV (29% of the mean size) in rev-vdW-DF2, 0.49 (43%) in r²SCAN+rVV10, 0.33 (29%) in optB88-vdW and 0.29 (25%) in RPBE. In rev-vdW-DF2, all of them were too strong. RPBE's error is mostly that of NH₃ and two alkanes, which it binds too weakly or not at all. In rev-vdW-DF2, 7 differences between them of over 0.2 eV (0.61 on average) were 25% off, and 100% had the right sign. So rev-vdW-DF2 missed our pass mark (0.2 eV and 25%, with differences under 50% off and 85% right in sign). Trends between faces are barely tested. No measured case had a halogen, a precursor or a large ligand, or was on Mo or a compound."], "this_network": {"fragments": 110, "steps": {"with a saddle": 190, "with an estimated top": 7, "dropped, since a fragment of theirs falls apart by itself": 1, "left out for want of a value": 1}, "layers": 12, "left_out": ["CH2* + O* → CH* + OH*"]}, "how_steps_are_given": "Each functional's list is the reaction energy and the barrier (electronic, in eV), and log10 of the rate constant per second at 200, 300 and 400 °C. All are for the bare face, and count from reactants that lie apart, so crowding changes them. A rate is the constant times each reactant's coverage, and a landing's is for one site at its dose's pressure. The bonds and the prefactor are rev-vdW-DF2's, and the prefactor goes with the electronic barrier at 300 °C. The lists of fastest steps rank only scissions, chosen transfers and desorption, and not additions or most other reverse steps, which may be faster.", "cycle": {"simulation": "rev-vdW-DF2's at 300 °C", "outcome": "self-limited growth", "its last cycle's balance for each Rh atom, to two figures, without traces but with side reactions, which an endless supply of gas can make huge": "Rh(acac)(cod)(g) + 8.9e+06 O3(g) → Rh(s) + 13 CO2(g) + 0.42 CO(g) + 4.8 H2(g) + 1.3e+07 O2(g) + 4.7 H2O(g)", "route": "One closed route along that cycle's net flows, for one unit of Rh. Others run beside it, so its net reaction needn't be the balance.", "net": {"reaction": "Rh(acac)(cod)(g) + 53/2 O3(g) → Rh(s) + 13 CO2(g) + 7 H2(g) + 53/2 O2(g) + 5/2 H2O(g)", "electronic energy, and free energy at 200, 300 and 400 °C with each gas at 1 bar, in eV": {"rev-vdW-DF2": [-86.81, -102.02, -105.01, -107.95], "r²SCAN+rVV10": [-98.59, -113.8, -116.78, -119.73], "optB88-vdW": [-88.34, -103.55, -106.53, -109.48], "RPBE": [-91.2, -106.41, -109.4, -112.34]}, "agreement": "The functionals agree on the sign at 300 °C, where they differ by up to 11.77 eV, or 11% of its mean size.", "by_other_methods": {"about": "Enthalpy at 298 K, partly from measurement. The gases and the solid's free atoms are in each method, in Gaussians, with rev-vdW-DF2's vibrations. The atoms condense by their elements' measured enthalpies of sublimation (CRC Handbook, 2000), and a compound forms from its elements in rev-vdW-DF2. It has no spin–orbit coupling, whose lowering of a heavy atom would put deposition further downhill. No rate or simulation uses it. Against the tabulated enthalpies of 12 reductions of gaseous halides and oxides by H₂, the mean absolute error was 0.46 eV (20% of the mean size) in ωB97M-V, 0.55 (23%) in ωB97M(2) and 0.35 (15%) in CCSD(T). So ωB97M-V missed our pass mark (0.5 eV and 15%). On the 26 reactions by which the slabs' methods were checked, the mean absolute error was 0.72 eV (21% of the mean size) in ωB97M-V, 0.85 (25%) in ωB97M(2) and 0.32 (9.4%) in CCSD(T). On the 3 that burn ligands, the mean absolute error was 1.68 eV (2.7% of the mean size) in ωB97M-V, 1.68 (2.7%) in ωB97M(2) and 0.32 (2.1%) in CCSD(T) (on the 1 that gave a value). No scored case had Rh or Ir.", "enthalpy_at_25_°C_eV": {"CCSD(T)": -97.37, "ωB97M-V": -105.43, "ωB97M(2)": -104.31}}}, "doses": [{"dose": "Rh(acac)(cod)", "sum": "Rh(acac)(cod)(g) + 2 O* → Rh(s) + 2 CCHCHC* + 2 CO2(g) + CCHC* + 7 H2(g)", "steps": [{"step": "Rh(acac)(cod)(g) → Rh(acac)(cod)*", "rev-vdW-DF2": [-2.69, 0.0, 3.7, 3.6, 3.6], "r²SCAN+rVV10": [-3.38, 0.0, 3.7, 3.6, 3.6], "optB88-vdW": [-2.74, 0.0, 3.7, 3.6, 3.6], "RPBE": [0.5, 0.5, -8.7, -7.8, -7.1]}, {"step": "Rh(acac)(cod)* → Rh(cod)* + acac*", "rev-vdW-DF2": [0.01, 0.35, 10.0, 10.7, 11.2], "r²SCAN+rVV10": [0.12, 0.48, 8.7, 9.6, 10.3], "optB88-vdW": [0.04, 0.36, 9.9, 10.6, 11.1], "RPBE": [-0.37, 0.08, 12.9, 13.1, 13.1], "bonds_at_the_saddle": "Rh–O 3.06 Å", "log10_prefactor": 13.8}, {"step": "Rh(cod)* → Rh(cyclo[CH2CH2CHCHCH2CHCHCH])* + H*", "rev-vdW-DF2": [0.12, 0.98, 3.3, 4.9, 6.0], "r²SCAN+rVV10": [0.09, 0.9, 4.1, 5.5, 6.6], "optB88-vdW": [0.18, 1.06, 2.4, 4.2, 5.4], "RPBE": [0.2, 1.36, -0.8, 1.5, 3.2], "bonds_at_the_saddle": "C–H 1.18 Å", "log10_prefactor": 13.5}, {"step": "Rh(cyclo[CH2CH2CHCHCH2CHCHCH])* → Rh* + cyclo[CH2CH2CHCHCH2CHCHCH]*", "note": "Its top is the highest of several saddles.", "rev-vdW-DF2": [0.19, 1.14, 1.4, 3.3, 4.5], "r²SCAN+rVV10": [-0.02, 1.01, 2.8, 4.4, 5.5], "optB88-vdW": [0.3, 1.21, 0.6, 2.6, 4.0], "RPBE": [1.02, 1.96, -7.3, -4.0, -1.6], "bonds_at_the_saddle": "Rh–C 2.02 Å", "log10_prefactor": 13.3}, {"step": "cyclo[CH2CH2CHCHCH2CHCHCH]* → cyclo[CH2CHCHCHCH2CHCHCH]* + H*", "rev-vdW-DF2": [-0.43, 0.4, 9.9, 10.5, 10.9], "r²SCAN+rVV10": [-0.5, 0.38, 10.1, 10.6, 11.0], "optB88-vdW": [-0.34, 0.5, 8.9, 9.6, 10.2], "RPBE": [-0.25, 0.55, 8.4, 9.2, 9.8], "bonds_at_the_saddle": "C–H 1.48 Å", "log10_prefactor": 14.0}, {"step": "cyclo[CH2CHCHCHCH2CHCHCH]* → cyclo[CCHCH2CHCHCHCH2CH]* + H*", "rev-vdW-DF2": [0.06, 0.55, 8.6, 9.4, 10.0], "r²SCAN+rVV10": [0.03, 0.55, 8.5, 9.3, 9.9], "optB88-vdW": [0.13, 0.62, 7.8, 8.7, 9.4], "RPBE": [0.11, 0.61, 7.9, 8.8, 9.5], "bonds_at_the_saddle": "C–H 1.62 Å", "log10_prefactor": 14.2}, {"step": "cyclo[CCHCH2CHCHCHCH2CH]* → cyclo[CCCH2CHCHCHCH2CH]* + H*", "rev-vdW-DF2": [-0.12, 0.45, 9.4, 10.1, 10.5], "r²SCAN+rVV10": [-0.14, 0.46, 9.3, 10.0, 10.4], "optB88-vdW": [-0.06, 0.51, 8.8, 9.5, 10.1], "RPBE": [-0.08, 0.5, 8.9, 9.6, 10.1], "bonds_at_the_saddle": "C–H 1.57 Å", "log10_prefactor": 14.0}, {"step": "cyclo[CCCH2CHCHCHCH2CH]* → cyclo[CCCH2CHCHCCH2CH]* + H*", "rev-vdW-DF2": [-0.08, 0.58, 8.2, 9.0, 9.6], "r²SCAN+rVV10": [-0.11, 0.59, 8.0, 8.9, 9.5], "optB88-vdW": [0.08, 0.73, 6.6, 7.7, 8.5], "RPBE": [0.13, 0.79, 6.0, 7.2, 8.1], "bonds_at_the_saddle": "C–H 1.52 Å", "log10_prefactor": 14.1}, {"step": "cyclo[CCCH2CHCHCCH2CH]* → cyclo[CCCH2CHCHCCHCH]* + H*", "rev-vdW-DF2": [-0.29, 0.53, 9.0, 9.7, 10.3], "r²SCAN+rVV10": [-0.36, 0.49, 9.4, 10.1, 10.6], "optB88-vdW": [-0.18, 0.66, 7.6, 8.6, 9.3], "RPBE": [-0.19, 0.64, 7.9, 8.8, 9.5], "bonds_at_the_saddle": "C–H 1.49 Å", "log10_prefactor": 14.4}, {"step": "cyclo[CCCH2CHCHCCHCH]* → cyclo[CCCHCHCCHCHCH]* + H*", "rev-vdW-DF2": [-0.32, 0.69, 7.0, 8.1, 8.8], "r²SCAN+rVV10": [-0.42, 0.64, 7.4, 8.4, 9.2], "optB88-vdW": [-0.28, 0.76, 6.1, 7.4, 8.3], "RPBE": [-0.28, 0.75, 6.2, 7.5, 8.3], "bonds_at_the_saddle": "C–H 1.48 Å", "log10_prefactor": 14.1}, {"step": "cyclo[CCCHCHCCHCHCH]* → CCHCHCHCCHCHC*", "rev-vdW-DF2": [-0.56, 0.98, 3.1, 4.8, 6.1], "r²SCAN+rVV10": [-0.74, 0.96, 3.2, 4.9, 6.2], "optB88-vdW": [-0.52, 1.02, 2.5, 4.4, 5.7], "RPBE": [-0.53, 1.0, 2.8, 4.6, 5.9], "bonds_at_the_saddle": "C–C 1.95 Å", "log10_prefactor": 13.4}, {"step": "acac* → CH3C(O)CHC(CH2)O* + H*", "rev-vdW-DF2": [-0.29, 0.39, 10.5, 11.1, 11.4], "r²SCAN+rVV10": [-0.41, 0.32, 11.2, 11.6, 11.9], "optB88-vdW": [-0.25, 0.46, 9.8, 10.4, 10.9], "RPBE": [-0.26, 0.43, 10.1, 10.7, 11.2], "bonds_at_the_saddle": "C–H 1.42 Å", "log10_prefactor": 14.5}, {"step": "CH3C(O)CHC(CH2)O* → CH2C(O)CHC(CH2)O* + H*", "rev-vdW-DF2": [-0.4, 0.26, 10.7, 10.9, 11.1], "r²SCAN+rVV10": [-0.52, 0.2, 11.3, 11.4, 11.6], "optB88-vdW": [-0.29, 0.39, 9.3, 9.8, 10.2], "RPBE": [-0.12, 0.52, 7.9, 8.7, 9.2], "bonds_at_the_saddle": "C–H 1.44 Å", "log10_prefactor": 13.2}, {"step": "CH2C(O)CHC(CH2)O* → CH2C(O)CHC(CH)O* + H*", "rev-vdW-DF2": [0.54, 1.13, 3.2, 5.1, 6.4], "r²SCAN+rVV10": [0.63, 1.24, 2.0, 4.1, 5.5], "optB88-vdW": [0.62, 1.2, 2.4, 4.4, 5.8], "RPBE": [0.38, 0.99, 4.7, 6.3, 7.4], "bonds_at_the_saddle": "C–H 1.58 Å", "log10_prefactor": 15.0}, {"step": "CH2C(O)CHC(CH)O* → CH2C(O)CHCO* + CH*", "rev-vdW-DF2": [-0.68, 0.52, 7.8, 8.7, 9.4], "r²SCAN+rVV10": [-0.86, 0.52, 7.8, 8.7, 9.4], "optB88-vdW": [-0.59, 0.6, 7.0, 8.1, 8.8], "RPBE": [-0.45, 0.65, 6.4, 7.6, 8.4], "bonds_at_the_saddle": "C–C 1.82 Å", "log10_prefactor": 13.3}, {"step": "CCHCHCHCCHCHC* → CHCHCHC* + CCHCHC*", "rev-vdW-DF2": [0.26, 1.37, -0.4, 2.1, 3.9], "r²SCAN+rVV10": [0.2, 1.45, -1.3, 1.3, 3.2], "optB88-vdW": [0.35, 1.34, -0.1, 2.3, 4.1], "RPBE": [0.24, 1.23, 1.1, 3.3, 4.9], "bonds_at_the_saddle": "C–C 1.98 Å", "log10_prefactor": 14.1}, {"step": "CH2C(O)CHCO* → CH2C(CH)O* + CO*", "rev-vdW-DF2": [-0.26, 0.82, 5.4, 6.9, 7.9], "r²SCAN+rVV10": [-0.28, 0.91, 4.4, 6.1, 7.3], "optB88-vdW": [-0.23, 0.81, 5.5, 7.0, 8.0], "RPBE": [-0.44, 0.6, 7.7, 8.8, 9.6], "bonds_at_the_saddle": "C–C 1.83 Å", "log10_prefactor": 14.1}, {"step": "CH2C(CH)O* → CH2C(C)O* + H*", "rev-vdW-DF2": [-0.1, 0.45, 10.3, 10.9, 11.4], "r²SCAN+rVV10": [-0.17, 0.56, 9.1, 10.0, 10.6], "optB88-vdW": [-0.02, 0.47, 10.1, 10.8, 11.3], "RPBE": [-0.04, 0.23, 12.6, 12.9, 13.1], "bonds_at_the_saddle": "C–H 1.55 Å", "log10_prefactor": 14.9}, {"step": "CH2C(C)O* → CH2CO* + C*", "rev-vdW-DF2": [-0.29, 0.55, 8.4, 9.3, 10.0], "r²SCAN+rVV10": [-0.39, 0.65, 7.3, 8.5, 9.3], "optB88-vdW": [-0.27, 0.54, 8.5, 9.4, 10.1], "RPBE": [-0.27, 0.39, 10.1, 10.8, 11.2], "bonds_at_the_saddle": "C–C 1.99 Å", "log10_prefactor": 14.2}, {"step": "CHCHCHC* → CCHCHC* + H*", "rev-vdW-DF2": [-0.25, 0.33, 10.8, 11.2, 11.5], "r²SCAN+rVV10": [-0.31, 0.3, 11.0, 11.4, 11.7], "optB88-vdW": [-0.21, 0.38, 10.2, 10.7, 11.1], "RPBE": [-0.23, 0.36, 10.4, 10.9, 11.3], "bonds_at_the_saddle": "C–H 1.57 Å", "log10_prefactor": 14.1}, {"step": "CH2CO* → CHCO* + H*", "rev-vdW-DF2": [-0.17, 0.5, 9.6, 10.3, 10.8], "r²SCAN+rVV10": [-0.14, 0.56, 8.9, 9.7, 10.3], "optB88-vdW": [-0.12, 0.55, 9.0, 9.8, 10.4], "RPBE": [-0.26, 0.4, 10.6, 11.2, 11.6], "bonds_at_the_saddle": "C–H 1.54 Å", "log10_prefactor": 14.7}, {"step": "CHCO* → CO* + CH*", "rev-vdW-DF2": [-1.19, 0.24, 11.0, 11.4, 11.7], "r²SCAN+rVV10": [-1.33, 0.2, 11.4, 11.8, 12.0], "optB88-vdW": [-1.13, 0.32, 10.1, 10.7, 11.0], "RPBE": [-1.11, 0.31, 10.2, 10.8, 11.1], "bonds_at_the_saddle": "C–C 1.59 Å", "log10_prefactor": 13.5}, {"step": "CO* + O* → CO2*", "times": "2", "rev-vdW-DF2": [0.95, 1.43, -2.1, 0.6, 2.5], "r²SCAN+rVV10": [1.12, 1.54, -3.2, -0.3, 1.7], "optB88-vdW": [0.86, 1.39, -1.6, 1.0, 2.9], "RPBE": [0.38, 1.36, -1.2, 1.3, 3.1], "bonds_at_the_saddle": "O–C 1.78 Å", "log10_prefactor": 13.2}, {"step": "CO2* → CO2(g)", "times": "2", "rev-vdW-DF2": [0.17, 0.17, 12.3, 12.4, 12.5], "r²SCAN+rVV10": [0.27, 0.27, 11.3, 11.6, 11.8], "optB88-vdW": [0.23, 0.23, 11.7, 11.9, 12.1], "RPBE": [-0.11, 0.0, 13.0, 13.1, 13.1], "log10_prefactor": 14.0}, {"step": "2 CH* → C2H2*", "rev-vdW-DF2": [0.46, 1.14, 0.6, 2.8, 4.3], "r²SCAN+rVV10": [0.57, 1.21, -0.1, 2.1, 3.7], "optB88-vdW": [0.4, 1.13, 0.7, 2.9, 4.4], "RPBE": [0.4, 1.13, 0.8, 2.9, 4.4], "bonds_at_the_saddle": "C–C 2.31 Å", "log10_prefactor": 12.8}, {"step": "C2H2* → CHC* + H*", "rev-vdW-DF2": [0.27, 0.97, 4.6, 6.2, 7.3], "r²SCAN+rVV10": [0.17, 0.93, 5.1, 6.6, 7.7], "optB88-vdW": [0.4, 1.09, 3.3, 5.1, 6.4], "RPBE": [0.39, 1.09, 3.3, 5.1, 6.4], "bonds_at_the_saddle": "C–H 1.61 Å", "log10_prefactor": 14.7}, {"step": "CHC* + C* → CCHC*", "rev-vdW-DF2": [0.02, 1.15, 0.9, 3.1, 4.6], "r²SCAN+rVV10": [0.18, 1.31, -0.7, 1.7, 3.4], "optB88-vdW": [-0.04, 1.09, 1.6, 3.6, 5.0], "RPBE": [-0.07, 1.11, 1.4, 3.4, 4.9], "bonds_at_the_saddle": "C–C 2.15 Å", "log10_prefactor": 13.2}, {"step": "2 H* → H2*, with no saddle by assumption", "times": "7", "note": "Many starts of H2* fell apart as they relaxed on the learned potential PET-MAD, so the simulation lets it split and rejoin with no saddle, beside any path that has one. DFT didn't test that.", "reaction_energy_eV": {"rev-vdW-DF2": 0.57, "r²SCAN+rVV10": 0.62, "optB88-vdW": 0.53, "RPBE": 0.53}}, {"step": "H2* → H2(g)", "times": "7", "rev-vdW-DF2": [0.47, 0.47, 9.4, 10.2, 10.7], "r²SCAN+rVV10": [0.65, 0.65, 7.4, 8.6, 9.3], "optB88-vdW": [0.39, 0.39, 10.3, 10.9, 11.3], "RPBE": [0.22, 0.22, 12.0, 12.3, 12.6], "log10_prefactor": 14.3}, {"step": "Rh* → Rh(s)", "reaction_energy_eV": {"rev-vdW-DF2": -1.55, "r²SCAN+rVV10": -1.62, "optB88-vdW": -1.47, "RPBE": -1.36}}]}, {"dose": "O3", "sum": "2 CCHCHC* + 53/2 O3(g) + CCHC* → 11 CO2(g) + 53/2 O2(g) + 5/2 H2O(g) + 2 O*", "steps": [{"step": "O3(g) → O2* + O*", "times": "53/2", "note": "No minimum was found for O3*, whose pieces stand for it.", "rev-vdW-DF2": [-5.22, 0.0, 5.1, 5.0, 5.0], "r²SCAN+rVV10": [-5.83, 0.0, 5.1, 5.0, 5.0], "optB88-vdW": [-5.32, 0.0, 5.1, 5.0, 5.0], "RPBE": [-4.15, 0.0, 5.1, 5.0, 5.0]}, {"step": "CCHCHC* + O* → CCHCHCO*", "times": "2", "rev-vdW-DF2": [0.0, 1.73, -4.7, -1.5, 0.8], "r²SCAN+rVV10": [0.07, 1.94, -6.9, -3.3, -0.8], "optB88-vdW": [-0.02, 1.65, -3.8, -0.8, 1.4], "RPBE": [-0.1, 1.61, -3.4, -0.4, 1.7], "bonds_at_the_saddle": "C–O 1.89 Å", "log10_prefactor": 13.8}, {"step": "CCHCHCO* → CHCHC* + CO*", "times": "2", "rev-vdW-DF2": [-0.43, 0.87, 4.9, 6.5, 7.6], "r²SCAN+rVV10": [-0.47, 0.92, 4.3, 6.0, 7.2], "optB88-vdW": [-0.42, 0.87, 4.9, 6.5, 7.6], "RPBE": [-0.56, 0.68, 6.9, 8.1, 9.0], "bonds_at_the_saddle": "C–C 1.80 Å", "log10_prefactor": 14.1}, {"step": "CHCHC* → CCHC* + H*", "times": "2", "rev-vdW-DF2": [0.23, 0.75, 6.4, 7.6, 8.4], "r²SCAN+rVV10": [0.19, 0.75, 6.4, 7.6, 8.4], "optB88-vdW": [0.32, 0.84, 5.5, 6.8, 7.8], "RPBE": [0.29, 0.81, 5.8, 7.1, 8.0], "bonds_at_the_saddle": "C–H 1.63 Å", "log10_prefactor": 14.2}, {"step": "CCHC* → CHC* + C*", "times": "3", "rev-vdW-DF2": [-0.02, 1.13, 2.1, 4.2, 5.6], "r²SCAN+rVV10": [-0.18, 1.13, 2.2, 4.2, 5.6], "optB88-vdW": [0.04, 1.13, 2.2, 4.2, 5.6], "RPBE": [0.07, 1.18, 1.6, 3.7, 5.2], "bonds_at_the_saddle": "C–C 2.15 Å", "log10_prefactor": 14.1}, {"step": "CHC* + O* → CHCO*", "times": "3", "rev-vdW-DF2": [-0.22, 1.61, -4.2, -1.2, 0.9], "r²SCAN+rVV10": [-0.03, 1.78, -6.0, -2.7, -0.3], "optB88-vdW": [-0.32, 1.57, -3.7, -0.8, 1.3], "RPBE": [-0.56, 1.57, -3.8, -0.9, 1.2], "bonds_at_the_saddle": "C–O 1.90 Å", "log10_prefactor": 13.0}, {"step": "CHCO* → CO* + CH*", "times": "3", "values": "as above"}, {"step": "O2* → O2(g)", "times": "53/2", "rev-vdW-DF2": [1.7, 1.7, -1.0, 2.1, 4.2], "r²SCAN+rVV10": [1.71, 1.71, -1.1, 2.0, 4.1], "optB88-vdW": [1.73, 1.73, -1.3, 1.8, 3.9], "RPBE": [0.92, 0.92, 7.3, 8.9, 10.0], "log10_prefactor": 17.0}, {"step": "CH* + O* → HCO*", "times": "3", "rev-vdW-DF2": [0.4, 1.68, -4.6, -1.5, 0.7], "r²SCAN+rVV10": [0.52, 1.84, -6.3, -2.9, -0.4], "optB88-vdW": [0.36, 1.69, -4.6, -1.5, 0.7], "RPBE": [0.28, 1.66, -4.4, -1.3, 0.9], "bonds_at_the_saddle": "C–O 1.81 Å", "log10_prefactor": 13.3}, {"step": "HCO* → CO* + H*", "times": "3", "rev-vdW-DF2": [-1.08, 0.34, 10.3, 10.8, 11.2], "r²SCAN+rVV10": [-1.15, 0.31, 10.7, 11.2, 11.5], "optB88-vdW": [-1.01, 0.39, 9.8, 10.4, 10.9], "RPBE": [-1.15, 0.35, 10.2, 10.8, 11.2], "bonds_at_the_saddle": "C–H 1.19 Å", "log10_prefactor": 13.9}, {"step": "C* + O* → CO*", "times": "3", "rev-vdW-DF2": [-0.96, 1.84, -6.1, -2.7, -0.3], "r²SCAN+rVV10": [-0.79, 2.03, -8.2, -4.4, -1.8], "optB88-vdW": [-1.0, 1.84, -6.1, -2.7, -0.3], "RPBE": [-1.24, 1.8, -5.7, -2.4, 0.0], "bonds_at_the_saddle": "C–O 1.86 Å", "log10_prefactor": 13.5}, {"step": "CO* + O* → CO2*", "times": "11", "values": "as above"}, {"step": "CO2* → CO2(g)", "times": "11", "values": "as above"}, {"step": "H* + O* → OH*", "times": "5/2", "rev-vdW-DF2": [0.29, 1.29, 0.6, 2.9, 4.5], "r²SCAN+rVV10": [0.29, 1.4, -0.6, 1.9, 3.7], "optB88-vdW": [0.25, 1.3, 0.4, 2.8, 4.4], "RPBE": [0.3, 1.27, 0.8, 3.1, 4.7], "bonds_at_the_saddle": "O–H 1.36 Å", "log10_prefactor": 14.2}, {"step": "OH* + H* → H2O*", "times": "5/2", "rev-vdW-DF2": [0.03, 0.95, 4.0, 5.8, 7.0], "r²SCAN+rVV10": [0.17, 1.14, 2.0, 4.1, 5.5], "optB88-vdW": [-0.01, 0.94, 4.1, 5.8, 7.0], "RPBE": [-0.24, 0.77, 5.9, 7.3, 8.3], "bonds_at_the_saddle": "O–H 1.53 Å", "log10_prefactor": 14.1}, {"step": "H2O* → H2O(g)", "times": "5/2", "rev-vdW-DF2": [0.5, 0.5, 10.1, 10.8, 11.3], "r²SCAN+rVV10": [0.64, 0.64, 8.6, 9.6, 10.2], "optB88-vdW": [0.51, 0.51, 10.0, 10.7, 11.2], "RPBE": [0.08, 0.08, 13.0, 13.1, 13.1], "log10_prefactor": 15.2}]}]}, "competing_reactions": {"fastest_steps_of_each_reactant_and_ligand": {"Rh(acac)(cod)*": [{"step": "Rh(acac)(cod)* → Rh(cod)* + acac*", "values": "as above"}, {"step": "Rh(acac)(cod)* → Rh(CH3C(O)CHC(CH2)O)(cod)* + H*", "rev-vdW-DF2": [-0.3, 0.44, 9.5, 10.1, 10.5], "r²SCAN+rVV10": [-0.43, 0.38, 10.1, 10.6, 11.0], "optB88-vdW": [-0.22, 0.55, 8.4, 9.2, 9.8], "RPBE": [-0.17, 0.55, 8.3, 9.1, 9.7], "bonds_at_the_saddle": "C–H 1.40 Å", "log10_prefactor": 14.0}, {"step": "Rh(acac)(cod)* → Rh(cyclo[CH2CH2CHCHCH2CHCHCH])(acac)* + H*", "rev-vdW-DF2": [-0.28, 0.74, 6.5, 7.6, 8.4], "r²SCAN+rVV10": [-0.43, 0.71, 6.8, 7.8, 8.6], "optB88-vdW": [-0.13, 0.89, 4.9, 6.2, 7.2], "RPBE": [0.23, 1.06, 3.1, 4.8, 6.0], "bonds_at_the_saddle": "C–H 1.54 Å", "log10_prefactor": 14.1}, {"step": "Rh(acac)(cod)* → Rh(acac)(cod)(g)", "rev-vdW-DF2": [2.69, 2.69, -8.6, -3.6, -0.1], "r²SCAN+rVV10": [3.38, 3.38, -16.0, -9.6, -5.2], "optB88-vdW": [2.74, 2.74, -9.2, -4.1, -0.5], "RPBE": [-0.5, 0.0, 13.0, 13.1, 13.1], "log10_prefactor": 20.0}], "acac*": [{"step": "acac* → CH3C(O)CHC(CH2)O* + H*", "values": "as above"}, {"step": "acac* + O* → CH3C(O)CHC(CH2)O* + OH*", "rev-vdW-DF2": [0.0, 1.11, 3.2, 5.0, 6.3], "r²SCAN+rVV10": [-0.12, 1.1, 3.3, 5.1, 6.4], "optB88-vdW": [0.01, 1.17, 2.5, 4.4, 5.8], "RPBE": [0.04, 1.17, 2.6, 4.5, 5.9], "bonds_at_the_saddle": "C–H 1.43 Å, H–O 1.35 Å", "log10_prefactor": 14.8}], "cod*": [{"step": "cod* → cyclo[CH2CH2CHCHCH2CHCHCH]* + H*", "rev-vdW-DF2": [-0.63, 0.23, 11.5, 11.7, 11.9], "r²SCAN+rVV10": [-0.7, 0.22, 11.5, 11.7, 11.9], "optB88-vdW": [-0.54, 0.31, 10.6, 11.0, 11.3], "RPBE": [-0.46, 0.35, 10.1, 10.6, 11.0], "bonds_at_the_saddle": "C–H 1.33 Å", "log10_prefactor": 13.7}, {"step": "cod* + O* → cyclo[CH2CH2CHCHCH2CHCHCH]* + OH*", "rev-vdW-DF2": [-0.34, 1.02, 3.6, 5.3, 6.5], "r²SCAN+rVV10": [-0.41, 1.09, 2.9, 4.7, 6.0], "optB88-vdW": [-0.29, 1.12, 2.6, 4.4, 5.8], "RPBE": [-0.16, 1.18, 1.9, 3.9, 5.3], "bonds_at_the_saddle": "C–H 1.42 Å, H–O 1.44 Å", "log10_prefactor": 14.3}, {"step": "cod* → cod(g)", "rev-vdW-DF2": [2.06, 2.06, -3.5, 0.4, 3.1], "r²SCAN+rVV10": [2.57, 2.57, -9.0, -4.1, -0.8], "optB88-vdW": [1.95, 1.95, -2.3, 1.3, 3.9], "RPBE": [-0.06, 0.0, 13.0, 13.1, 13.1], "log10_prefactor": 18.5}]}, "the_precursor_alone": {"about": "One dose and purge of the precursor on the clean face at 400 °C, in rev-vdW-DF2's simulation.", "gases_given_off_less_taken_up_per_nm2": {"H2(g)": 11, "CO(g)": 3.3, "Rh(acac)(cod)(g)": -1.7}, "left_on_each_nm2": {"CCHCHC*": 2.9, "CCHCHCHC*": 1.4}, "one_of_its_routes": "Rh(acac)(cod)(g) → Rh(s) + CCHCHCHC* + 3/2 CCHCHC* + 2 CO(g) + 13/2 H2(g)", "steps": [{"step": "Rh(acac)(cod)(g) → Rh(acac)(cod)*", "values": "as above"}, {"step": "Rh(acac)(cod)* → Rh(cod)* + acac*", "values": "as above"}, {"step": "Rh(cod)* → Rh(cyclo[CH2CH2CHCHCH2CHCHCH])* + H*", "values": "as above"}, {"step": "Rh(cyclo[CH2CH2CHCHCH2CHCHCH])* → Rh* + cyclo[CH2CH2CHCHCH2CHCHCH]*", "values": "as above"}, {"step": "cyclo[CH2CH2CHCHCH2CHCHCH]* → cyclo[CH2CHCHCHCH2CHCHCH]* + H*", "values": "as above"}, {"step": "cyclo[CH2CHCHCHCH2CHCHCH]* → cyclo[CCHCH2CHCHCHCH2CH]* + H*", "values": "as above"}, {"step": "cyclo[CCHCH2CHCHCHCH2CH]* → cyclo[CCCH2CHCHCHCH2CH]* + H*", "values": "as above"}, {"step": "cyclo[CCCH2CHCHCHCH2CH]* → cyclo[CCCH2CHCHCCH2CH]* + H*", "values": "as above"}, {"step": "cyclo[CCCH2CHCHCCH2CH]* → cyclo[CCCH2CHCHCCHCH]* + H*", "values": "as above"}, {"step": "cyclo[CCCH2CHCHCCHCH]* → cyclo[CCCHCHCCHCHCH]* + H*", "values": "as above"}, {"step": "cyclo[CCCHCHCCHCHCH]* → CCHCHCHCCHCHC*", "values": "as above"}, {"step": "acac* → CH3C(O)CHC(CH2)O* + H*", "values": "as above"}, {"step": "CH3C(O)CHC(CH2)O* → CH2C(O)CHC(CH2)O* + H*", "values": "as above"}, {"step": "CH2C(O)CHC(CH2)O* → CH2C(O)CHC(CH)O* + H*", "values": "as above"}, {"step": "CH2C(O)CHC(CH)O* → CH2C(O)CHCO* + CH*", "values": "as above"}, {"step": "CCHCHCHCCHCHC* → CCHCHCHC* + CHCHC*", "rev-vdW-DF2": [0.22, 1.32, 0.3, 2.7, 4.4], "r²SCAN+rVV10": [0.16, 1.37, -0.3, 2.2, 4.0], "optB88-vdW": [0.2, 1.28, 0.7, 3.0, 4.7], "RPBE": [0.06, 1.23, 1.3, 3.5, 5.1], "bonds_at_the_saddle": "C–C 2.01 Å", "log10_prefactor": 14.3}, {"step": "CH2C(O)CHCO* → CH2C(CH)O* + CO*", "values": "as above"}, {"step": "CH2C(CH)O* → CH2C(C)O* + H*", "values": "as above"}, {"step": "CH2C(C)O* → CH2CO* + C*", "values": "as above"}, {"step": "CH2CO* → CHCO* + H*", "values": "as above"}, {"step": "CHCO* → CO* + CH*", "values": "as above"}, {"step": "CO* → CO(g)", "times": "2", "rev-vdW-DF2": [2.1, 2.1, -5.7, -1.9, 0.7], "r²SCAN+rVV10": [2.3, 2.3, -7.8, -3.7, -0.8], "optB88-vdW": [2.0, 2.0, -4.6, -1.0, 1.5], "RPBE": [1.58, 1.58, -0.2, 2.7, 4.6], "log10_prefactor": 16.6}, {"step": "2 CH* → C2H2*", "times": "1/2", "values": "as above"}, {"step": "C2H2* → CHC* + H*", "times": "1/2", "values": "as above"}, {"step": "CHC* + CH* → CHCHC*", "times": "1/2", "rev-vdW-DF2": [0.07, 1.21, 0.1, 2.3, 3.9], "r²SCAN+rVV10": [0.16, 1.35, -1.4, 1.2, 2.9], "optB88-vdW": [0.0, 1.17, 0.5, 2.7, 4.2], "RPBE": [0.01, 1.19, 0.3, 2.5, 4.1], "bonds_at_the_saddle": "C–C 2.00 Å", "log10_prefactor": 13.0}, {"step": "CHCHC* + CH* → CHCHCHC*", "times": "1/2", "rev-vdW-DF2": [0.0, 0.92, 3.0, 4.7, 5.9], "r²SCAN+rVV10": [0.09, 1.05, 1.6, 3.6, 5.0], "optB88-vdW": [0.0, 0.94, 2.7, 4.5, 5.7], "RPBE": [0.01, 0.95, 2.7, 4.5, 5.7], "bonds_at_the_saddle": "C–C 1.94 Å", "log10_prefactor": 12.8}, {"step": "CHCHCHC* → CCHCHC* + H*", "times": "1/2", "values": "as above"}, {"step": "CHCHC* + C* → CCHCHC*", "rev-vdW-DF2": [-0.54, 0.99, 2.3, 4.2, 5.5], "r²SCAN+rVV10": [-0.39, 1.15, 0.7, 2.8, 4.3], "optB88-vdW": [-0.56, 1.0, 2.2, 4.1, 5.4], "RPBE": [-0.59, 0.99, 2.4, 4.2, 5.5], "bonds_at_the_saddle": "C–C 2.08 Å", "log10_prefactor": 12.9}, {"step": "2 H* → H2*, with no saddle by assumption", "times": "13/2", "values": "as above"}, {"step": "H2* → H2(g)", "times": "13/2", "values": "as above"}, {"step": "Rh* → Rh(s)", "values": "as above"}]}, "by_thermodynamics": {"about": "Each reactant's most favourable overall reaction by itself or with the film, whatever its rate, among the calculated solids and this network's gases, by rev-vdW-DF2's free energy at 300 °C.", "Rh(acac)(cod)": {"reaction": "Rh(acac)(cod)(g) → Rh(s) + 29/4 C(s) + CO2(g) + 19/4 CH4(g)", "electronic energy, and free energy at 200, 300 and 400 °C with each gas at 1 bar, in eV": {"rev-vdW-DF2": [-4.42, -7.87, -8.51, -9.13], "r²SCAN+rVV10": [-4.42, -7.87, -8.51, -9.14], "optB88-vdW": [-4.48, -7.93, -8.57, -9.19], "RPBE": [-4.36, -7.81, -8.45, -9.07]}, "agreement": "The functionals agree on the sign at 300 °C, where they differ by up to 0.12 eV, or 1% of its mean size."}, "O3": {"reaction": "3/2 Rh(s) + O3(g) → 3/2 RhO2(s)", "electronic energy, and free energy at 200, 300 and 400 °C with each gas at 1 bar, in eV": {"rev-vdW-DF2": [-5.55, -4.43, -4.21, -3.99], "r²SCAN+rVV10": [-6.35, -5.22, -5.01, -4.79], "optB88-vdW": [-5.94, -4.82, -4.6, -4.38], "RPBE": [-4.22, -3.1, -2.88, -2.67]}, "agreement": "The functionals agree on the sign at 300 °C, where they differ by up to 2.13 eV, or 51% of its mean size."}}, "decomposition_in_the_gas": {"method": "Single points in Gaussian bases in our DFT code, on PBE0-D3(BJ) structures, for the single steps that a search with the learned potential OrbMol-v2 found likeliest. Saddles have transition-state theory's rates, and bonds that break without one a ceiling, from rejoining at every collision. The rates are for 10 Pa of the vapour in 100 Pa of N2, and are forward ones alone, so less is lost where the products rejoin. Surfaces, chains and routes of several steps aren't counted, and can be far faster. Against 5 measured rates of silanes' and aluminium alkyls' eliminations at high pressure, the rates were off by a mean factor of 18.1 in ωB97M-V, 19.8 in PBE0-D3(BJ) and 86.0 in r²SCAN-D4. As free-energy barriers, in ωB97M-V, 8 differences between them of over 0.2 eV (0.68 on average) were 29% off, and 100% had the right sign. So ωB97M-V missed our pass mark (tenfold, with differences under 50% off and 85% right in sign). No transition metal's rate was checked, nor the slowing at low pressure. These rates aren't in the simulation.", "Rh(acac)(cod)": {"fastest_at_400_°C": "Rh(acac)(cod) → Rh(CH3)(cod) + CH3C(O)CHCO", "doubts": ["A cyclic diene can pass its hydrogens to the metal and on to another ligand, or lose them as H2, in several steps, which the total lacks."], "log10 of a ceiling on the calculated channels' forward rate per second at 200, 300 and 400 °C": {"ωB97M-V": [-12.1, -6.2, -2.0], "PBE0-D3(BJ)": [-12.2, -6.2, -2.1], "r²SCAN-D4": [-12.0, -6.1, -1.9], "ωB97M(2)": [-13.1, -7.0, -2.7], "CCSD(T)": [-12.6, -6.6, -2.4]}}, "O3": {"fastest_at_400_°C": "O3 → O2 + O", "log10 of a ceiling on the calculated channels' forward rate per second at 200, 300 and 400 °C": {"ωB97M-V": [0.5, 1.8, 2.7], "PBE0-D3(BJ)": [0.5, 1.8, 2.7], "r²SCAN-D4": [-1.4, 0.2, 1.4], "ωB97M(2)": [0.3, 1.6, 2.5], "CCSD(T)": [-1.6, 0.1, 1.3]}}}}, "simulated_growth": {"about": "Simulated every 25 °C. Growth is the metal's atoms a nm² in the last cycle, and counts from 0.15. It's unlimited, as in chemical vapour deposition, if it's over 30 or if a dose of the precursor by itself still deposits over a quarter as much after 200 to 1,900 s of it, on the shared steps, which lack any traps or routes that this cycle's add. That deposit may then still be changing, by tenfold or more. What one reactant deposits otherwise is named at about that share, and etching is a net loss of the metal. Such rates assume an endless supply of gas. Self-limited growth needn't be saturated, since the cycle may clear the residues that stop a reactant by itself. A window is where growth is self-limited, the metal's share of the deposit is within 9 at.% of the film's, the precursor doesn't go on depositing with its residues, and no foreign solid is named. One is named only if it's favoured at the end of every dose (in unlimited growth, of the precursor's), among the elements and the incomplete set of compounds, nearly all binary, that were calculated. The face also has to hold over one atom a nm² of each of its foreign elements, even if only in whole ligands, so a solid may be favoured within a window too. Of several, the one that gains most for each of its atoms is named, though another may be more stable. Wherever growth passed those tests as self-limited, up to five cycles were also run with the precursor's dose 100 times as long, and likewise with that of any co-reactant with Al or Zn. The precursor's part of a deposit is its metal, and that co-reactant's is all the rest. Unless that part was then under 4.5 atoms a nm², or under 7.5 times the usual growth, whole runs followed with the dose 10 and 100 times as long, and one that swings gives its mean. A rise from one length to the next is steep if each usual dose's length adds over 0.15 atoms a nm², and over a quarter of the usual growth. Growth doesn't count as self-limited where that part passes 45 atoms a nm² (80 for the precursor on a metal, with a co-reactant of Si or B, or with one of Al or Zn where the precursor alone deposits under 0.15) with or after a steep rise, even if it then levels off. Where the hundredfold dose gave under 45, but over 13.5 and over 22.5 times the usual growth, a dose 1,000 times as long was run too, which counts only if its own rise is steep. All those runs start from the clean face, which a longer dose can poison sooner, so a rise can be missed. The amounts are given up to 400 °C, and not for the further runs. All four functionals put every checked deposition from a halide, a carbonyl or RuO4 too far uphill, by about half of its enthalpy's mean size, so a lack of growth, or etching, may be false even where they agree.", "doubt": "Its outcome depends on steps whose tops weren't found. The precursor's carbon has no sink in the model's main runs, so any that stays shuts the face, and limits the growth by assumption. A lack of deposition by the precursor alone, or a window's upper end, is therefore no sign that it's stable. In the other limit, if its carbon can also become graphite with no barrier, which may be too easy, the precursor alone first goes on depositing at 375 °C in rev-vdW-DF2. Only bare C atoms and chains become graphite, so any other fragments can jam the face, and delay that by over 100 K. RhO2 leaves as fast as its vapour pressure in the model allows at 350 °C in RPBE. That rate is an upper bound, and the pressure can be several powers of ten off, so any etching, onset or end of growth there is unsure. Whether rev-vdW-DF2 has a window rests on which adsorbates are assumed to crowd each other.", "rev-vdW-DF2": {"outcomes": {"50 to 150 °C": "no growth of Rh, with solid RhO2 favoured", "175 to 650 °C": "self-limited growth"}, "°C": [100, 150, 200, 250, 300, 350, 400], "Rh in a cycle": [0, 0, 2.0, 1.9, 1.8, 1.8, 1.9], "Rh from the precursor alone, with no sink for its carbon": [0, 0, 0, 0, 0, 0, 0], "Rh from the precursor alone, if its residues can form solids, and its carbon graphite, with no barrier": [0, 0, 0, 0, 0, 0, 2.6], "C left in broken ligands by its first dose": [12, 18, 19, 18, 18, 18, 18], "at_150_°C_where_the_cycles_give_no_growth": {"left_on_each_nm2": {"O*": 16, "RhO(cod)*": 2.4, "CCHC*": 0.24}}}, "r²SCAN+rVV10": {"outcomes": {"50 to 175 °C": "no growth of Rh, with solid RhO2 favoured", "200 to 650 °C": "self-limited growth"}, "°C": [100, 150, 200, 250, 300, 350, 400], "Rh in a cycle": [0, 0, 1.9, 1.9, 1.8, 1.8, 1.8], "Rh from the precursor alone, with no sink for its carbon": [0, 0, 0, 0, 0, 0, 0], "Rh from the precursor alone, if its residues can form solids, and its carbon graphite, with no barrier": [0.0059, 0, 0, 0, 0, 0, 2.4], "C left in broken ligands by its first dose": [17, 18, 18, 18, 18, 18, 18], "at_175_°C_where_the_cycles_give_no_growth": {"left_on_each_nm2": {"O*": 16, "RhO(cod)*": 2.5}}}, "optB88-vdW": {"outcomes": {"50 to 200 °C": "no growth of Rh, with solid RhO2 favoured", "225 to 650 °C": "self-limited growth"}, "°C": [100, 150, 200, 250, 300, 350, 400], "Rh in a cycle": [0, 0, 0, 2.0, 1.9, 2.0, 2.1], "Rh from the precursor alone, with no sink for its carbon": [0.018, 0, 0, 0, 0, 0, 0], "Rh from the precursor alone, if its residues can form solids, and its carbon graphite, with no barrier": [0.021, 0, 0, 0, 0, 0, 0], "C left in broken ligands by its first dose": [14, 17, 22, 21, 20, 20, 19], "at_200_°C_where_the_cycles_give_no_growth": {"left_on_each_nm2": {"O*": 16, "RhO(cod)*": 2.5}}}, "RPBE": {"outcomes": {"50 to 350 °C": "no growth of Rh, with solid RhO2 favoured", "375 to 425 °C": "no growth of Rh", "450 to 650 °C": "etching"}, "°C": [100, 150, 200, 250, 300, 350, 400], "Rh in a cycle": [0, 0, 0, 0, 0, -0.068, -0.13], "Rh from the precursor alone, with no sink for its carbon": [0, 0, 0, 0, 0, 0, 0], "Rh from the precursor alone, if its residues can form solids, and its carbon graphite, with no barrier": [0, 0, 0, 0, 0, 0, 0], "C left in broken ligands by its first dose": [0, 0, 0, 0, 0, 0, 0], "at_400_°C_where_the_cycles_give_no_growth": {"left_on_each_nm2": {"O*": 7.9}}}, "rev-vdW-DF2, if every adsorbate crowds every other": {"50 to 250 °C": "no growth of Rh, with solid RhO2 favoured", "275 to 325 °C": "no growth of Rh, with solid C favoured", "350 to 600 °C": "self-limited growth, with solid C favoured", "625 to 650 °C": "self-limited growth"}}, "one_simulated_cycle": {"about": "Cycle 3 of rev-vdW-DF2's simulation at 300 °C, on each nm². Only the largest amounts are given.", "doses": [{"dose": "Rh(acac)(cod)", "gases_given_off_less_taken_up": {"H2(g)": 8.5, "CO2(g)": 4.5, "H2O(g)": 3.9, "Rh(acac)(cod)(g)": -1.8, "CO(g)": 0.69}, "left_after_its_purge": {"O*": 4.0, "CCHCHC*": 2.6, "CCHCHCHC*": 0.83, "CCHC*": 0.82, "CCHCHCHCCHCHC*": 0.13}}, {"dose": "O3", "gases_given_off_less_taken_up": {"O2(g)": 24000000, "O3(g)": -16000000, "CO2(g)": 18, "H2O(g)": 4.5, "H2(g)": 0.15, "CO(g)": 0.053}, "left_after_its_purge": {"O*": 14}}]}, "simulated_window_up_to_400_°C": {"rev-vdW-DF2": "175 to 400 °C", "r²SCAN+rVV10": "200 to 400 °C", "optB88-vdW": "225 to 400 °C", "RPBE": "none", "agreement": "The functionals disagree on whether there is one.", "rev-vdW-DF2, if every adsorbate crowds every other": "none", "rev-vdW-DF2, if the steps whose tops weren't found have no barrier": "150 to 400 °C", "what the precursor's own deposition leaves of each window if its carbon can also become graphite with no barrier": {"rev-vdW-DF2": "175 to 350 °C", "r²SCAN+rVV10": "200 to 375 °C", "optB88-vdW": "225 to 400 °C"}, "caveat": "Within rev-vdW-DF2's window, a long dose of the precursor by itself favours solid C. It might go on decomposing on that solid, which the model can't show, so a real window may end far lower.", "solids_within_a_cycle": "At 300 °C rev-vdW-DF2 favours solid C after Rh(acac)(cod), by 0.84 eV an atom; and RhO2 after O3, by 1.18 eV an atom. The model keeps such atoms on top, for another dose to remove, so a real film may be less pure, or that solid."}}